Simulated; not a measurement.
{"formula": "Ba2Mn(OH)6", "space_group": "P2_1/c", "property": "relaxed structure and formation energy", "method": {"name": "r²SCAN+U (U = 1.7 eV on Mn)", "program": "dft", "known_error": "On oxides and halides with a U in our tests, it missed measured formation enthalpies by 0.03 eV per atom and volumes by 1% on average. Its competing phases and elements may have used any of our builds. Put on one zero, their energies agreed within 0.13 meV per atom in nine of ten, but about one magnetic run in fifty ended in another state."}, "notes": ["The hull is built from a list of measured and predicted phases of these elements, in the same method. Most of those were relaxed by a learned potential and then loosely by DFT, which in a few left the potential's cell as it was.", "The energies of the metals with a U, and of O₂, F₂ and Cl₂, each have a shift that is fitted to measured formation enthalpies.", "The formation energy leaves out zero-point energy, which matters with so much hydrogen.", "A label such as O1 counts that element's sites, in the structure's order.", "The formation energy is relative to bcc Ba, Mn's fitted energy, O₂'s fitted energy and H₂ molecules.", "Our list of phases has no other structure of this formula, so none was compared.", "In our tests on oxides of divalent Mn or Ni, the gap in r²SCAN with a U was mostly too narrow, by up to 1.8 eV.", "r²SCAN+U can choose the wrong magnetic order, or give one to a crystal that really has none."], "structure": {"cell": {"a": 6.031, "b": 6.395, "c": 10.409, "beta": 124.83}, "sites": [["Ba", "4e", 0.27, 0.0619, 0.7467], ["Mn", "2a", 0, 0, 0], ["O", "4e", 0.1671, 0.0198, 0.2493], ["O", "4e", 0.2226, 0.7205, 0.0379], ["O", "4e", 0.3598, 0.2138, 0.0458], ["H", "4e", 0.3175, 0.5733, 0.8154], ["H", "4e", 0.3157, 0.7109, -0.0127], ["H", "4e", 0.284, 0.174, 0.4697]], "relaxed_in": "r²SCAN+U (U = 1.7 eV on Mn)", "before_relaxation": {"source": "a measured one from the Crystallography Open Database", "space_group": "P2_1/c", "cell": {"a": 6.154, "b": 6.333, "c": 10.457, "beta": 125.18}, "sites": [["Ba", "4e", 0.2702, 0.0603, 0.7509], ["Mn", "2a", 0, 0, 0], ["O", "4e", 0.1618, 0.0164, 0.2493], ["O", "4e", 0.2266, 0.7182, 0.0412], ["O", "4e", 0.3488, 0.2078, 0.0473], ["H", "4e", 0.297, 0.553, 0.813], ["H", "4e", 0.303, 0.686, 0], ["H", "4e", 0.311, 0.185, 0.494]]}}, "values": {"formation_energy_eV_per_atom": -1.842, "energy_above_hull_meV_per_atom": 0, "band_gap_eV": 3.0, "gap_is_direct": false, "least_direct_gap_eV": 3.03, "density_g_per_cm3": 4.35, "volume_Å3_per_atom": 10.98, "magnetic_order": "antiferromagnetic", "kind_of_order_is_decided_in_this_method": true, "net_moment_μB_per_formula_unit": 0.0, "dimensions_of_bonding": 3, "is_polar": false, "nearest_neighbours_Å": {"O–H": 0.97, "Mn–O": 2.13, "Ba–O": 2.69}, "neighbours": {"Ba": "8 O at 2.69 to 3.00 Å [1 more O at 3.41 Å]", "Mn": "6 O (2 at 2.13, 2 at 2.19 and 2 at 2.37 Å) [MnO₆ octahedron, uneven bonds]", "O1": "1 H at 0.97 Å, 1 Mn at 2.19 Å and 2 Ba at 2.71 and 2.75 Å", "O2 and O3": "1 H at 0.97 Å, 1 Mn at 2.13 to 2.37 Å and 3 Ba at 2.69 to 3.00 Å", "H1, H2 and H3": "1 O at 0.97 Å, facing 1 O at 2.12 to 2.22 Å (O–H···O 154 to 178°)"}, "shortest_distances_of_other_pairs_Å": {"Ba–Mn": 3.51}, "lowest_mixture_of_other_formulas": [{"formula": "Ba(OH)2", "space_group": "P2_1/c", "share_of_atoms": 0.667, "formation_energy_eV_per_atom": -1.998, "structure_is_from": "the Materials Project"}, {"formula": "Mn(OH)2", "space_group": "P-3m1", "share_of_atoms": 0.333, "formation_energy_eV_per_atom": -1.47, "structure_is_from": "the Materials Project"}], "energy_above_that_mixture_meV_per_atom": -20}, "measured": ["Measured at 298 K: a = 6.154 Å, b = 6.333 Å, c = 10.457 Å and β = 125.18° (Chance et al., Inorganic Chemistry, 2013; COD 4336400). The relaxed volume is 1.1% smaller. In the measured cell, the relaxed fractional coordinates put every atom but H within 0.09 Å of its measured place, and every H within 0.25 Å. A measured place of H is often rough, above all where it was found with X-rays, which hardly see H and put it too near the atom that it is bonded to.", "Measured: volume 11.10 Å³/atom (298 K, diffraction)."], "notes_on_the_results": {"notes": ["DFT reaches this structure both by itself and after a learned potential has taken the relaxation's first steps. No distortion of lower symmetry was looked for, except any that an order of spins or orbitals brings, so the crystal may be unstable against one.", "Through its 8 O, Ba shares a face with 1 Mn, edges with 4 Ba and 2 Mn, and corners with 6 Ba and 1 Mn. Through its 6 O, Mn shares faces with 2 Ba, edges with 4 Ba, and corners with 2 Ba.", "Occupations of the d shells' natural orbitals, out of 1 for each spin, with U = 1.7 eV on Mn: Mn, majority 1.00 × 3, 0.99 × 2 and minority 0.10, 0.08, 0.03, 0.02 × 2.", "The band gap is indirect, from the zone-boundary point k = (0, 0, 0.5) to Γ. The least direct gap lies at Γ. Here k is in the reciprocal axes of the conventional cell."]}, "run_times": {"relaxation_and_ground_state": ["The learned potential PET-OMat, first guess at the structure, which DFT may not use (30 atoms): 15 s on 4 vCPUs (AMD EPYC).", "r²SCAN+U single point, 2 runs (30 atoms, 36 k-points, spin-polarised): 24 to 30 s each on 4 vCPUs (Intel Xeon 6975P-C).", "r²SCAN+U single point, 14 runs (spin-polarised): from 7 s (30 atoms, 36 k-points, light settings) to 30 s (30 atoms, 120 k-points) on 16 vCPUs (AMD EPYC), summing to 3.3 min.", "r²SCAN+U relaxation, 2 runs (30 atoms, spin-polarised): 30 s (36 k-points, 8 steps) and 60 s (24 k-points, 7 steps) on 4 vCPUs.", "r²SCAN+U single point with band energies (30 atoms, 120 k-points, bands at 110 k-points, spin-polarised): 39 s on 16 vCPUs (AMD EPYC).", "r²SCAN+U single point with band energies (30 atoms, 120 k-points, bands at 14 k-points, spin-polarised): 1.9 min on 4 vCPUs (AMD EPYC 7R43).", "Together these used 81 vCPU-minutes."]}}